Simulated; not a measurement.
{"formula": "Ni2FeSi", "space_group": "P4/mmm", "property": "band gap", "method": {"name": "HSE06, without phonons or spin–orbit coupling", "program": "dft", "known_error": "In our tests HSE06 closed several narrow gaps, of up to 0.3 eV, and an optical one of 0.75 eV. A zero can also be false where the real crystal has a lower symmetry."}, "notes": ["The remaining notes are on the crystal's structure and ground state.", "r²SCAN puts the magnetic metals Cr, Fe and Co too low in energy beside many of their compounds, so one that has been made can seem unstable, most of all where that element is among its competing phases.", "r²SCAN can give a metal moments that are too large, or that the real one lacks, and can choose the wrong order."], "structure": {"cell": {"a": 3.504, "c": 3.529}, "sites": [["Ni", "2e", 0, 0.5, 0.5], ["Fe", "1a", 0, 0, 0], ["Si", "1c", 0.5, 0.5, 0]], "relaxed_in": "r²SCAN", "starting_structure": "a calculated one from the Alexandria database"}, "values": {"band_gap_eV": 0.0}, "ground_state": {"method": "r²SCAN", "program": "dft", "energy_above_hull_meV_per_atom": 84, "band_gap_eV": 0.0, "magnetic_order": "antiferromagnetic"}, "run_times": {"this_property": ["HSE06 single point with band energies (8 atoms, 216 k-points, bands at 11 k-points, spin-polarised): 34 s on 16 vCPUs (AMD EPYC).", "HSE06 single point (8 atoms, 216 k-points, spin-polarised): 27 s on 16 vCPUs (AMD EPYC).", "Together these used 16 vCPU-minutes."]}}